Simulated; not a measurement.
{"formula": "Hf4Rh3Cu", "space_group": "I4/mmm", "property": "orbital make-up of the electronic states", "method": {"name": "r²SCAN, with Löwdin's projections of the states", "program": "our DFT code", "known_error": "In our tests on 61 crystals, our DFT code and VASP agreed within 0.05 eV on a centre and 1 point on a share nine times in ten, but another choice of orbitals often changes a share by 10 to 60% of itself, and typically moves a centre by 0.1 eV, or by 0.3 for an early metal's d and 0.7 for a metal's p."}, "notes": ["Our DFT code projects the states on free atoms' orbitals, made orthogonal by Löwdin's method, and our own script averages over energy, so counts and shares are approximate.", "A shell's centre is the mean energy of the middle 80% of its filled states, over all its element's atoms, and its marks are the means around their 10% and 90% points. Its count includes its share of the bonds, so a formally empty shell has one too.", "Energies are from the Fermi level, and states are counted down to −12 eV, or −17 for Hf 5d. A shell may have gaps between its marks, so its centre is a mean and needn't be a level. Weight in a distant band can pull a mark far out, and the centre too.", "Densities of states are of both spins, and are converged to about 5%, except beside narrow peaks and in dips. Those at the Fermi level are averaged over about 0.1 eV, so beside a steep edge they take in its tail.", "The rest of the states lies in shells that aren't named, such as most elements' outer s, or in no orbital, as between the atoms. Most metals' empty p shells aren't projected on, so their neighbours' counts and shares take in part of that weight.", "These states are calculated without spin–orbit coupling, which would split Hf 5d."], "values": {"filled_shells": {"Hf 5d": {"electrons_per_atom": 2.9, "centre_eV": -2.98, "lower_mark_eV": -5.0, "upper_mark_eV": -0.4}, "Rh 4d": {"electrons_per_atom": 8.3, "centre_eV": -3.41, "lower_mark_eV": -4.8, "upper_mark_eV": -1.8}, "Cu 3d": {"electrons_per_atom": 9.7, "centre_eV": -3.54, "lower_mark_eV": -4.4, "upper_mark_eV": -2.4}}, "states_at_the_fermi_level_per_eV_per_atom": 0.7, "mean_states_per_eV_per_atom_in_ranges_from_the_fermi_level": {"−1.5 to 0 eV": 0.54, "−0.3 to 0 eV": 0.65, "0 to 0.3 eV": 0.78, "0 to 1.5 eV": 1.0}, "shares_at_the_fermi_level_percent": {"Hf 5d": 50, "Rh 4d": 31, "Cu 3d": 1, "the rest": 17}, "states_at_the_fermi_level_per_eV_per_atom_of_its_element": {"Hf 5d": 0.71, "Rh 4d": 0.59, "Cu 3d": 0.079}}, "structure": {"cell": {"a": 4.649, "c": 12.692}, "sites": [["Hf", "8g", 0, 0.5, 0.1248], ["Rh", "2a", 0, 0, 0], ["Rh", "4e", 0, 0, 0.2557], ["Cu", "2b", 0, 0, 0.5]], "relaxed_in": "r²SCAN", "starting_structure": "a calculated one from the Alexandria database"}, "ground_state": {"method": "r²SCAN", "program": "our DFT code", "energy_above_hull_meV_per_atom": 62, "magnetic_order": "none"}, "notes_on_the_results": {"notes": ["Within 1.5 eV of the Fermi level the density of states, per eV and atom and averaged over about 0.1 eV, is highest (1.26) at +1.15 eV. Within 1.5 eV of the Fermi level it is lowest (0.22) at the lower end of that range."]}, "run_times": {"this_property": ["Our DFT code, r²SCAN single point with density of states (8 atoms, 8×8×8 k-mesh, 15×15×15 k-mesh for the density of states): 25 s on 16 vCPUs (AMD EPYC)."]}}